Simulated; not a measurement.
{"formula": "La2AgP2O", "space_group": "C2/m", "property": "point defect", "of": {"defect": "P vacancy", "site": ["P", "4i", 0.454, 0, 0.55]}, "method": {"name": "DD-RSH-CAM supercell at one k-point, with the atoms held where r²SCAN left them after a search in PBEsol, and corrected for its size", "program": "VASP 6.6.1, with our DFT code for the band gap and the permittivities, and pydefect 0.10.1 for the correction"}, "notes": ["Only the nearest neighbours are listed, so longer bonds may be left out.", "The remaining notes are on the crystal's structure and ground state.", "r²SCAN puts Cu's and Ag's filled d levels too high, so such a compound's gap is typically 0.6 to 1.1 eV too narrow, and can close."], "caution": "Some of these results are doubtful; see the notes after them.", "structure": {"cell": {"a": 15.312, "b": 4.34, "c": 10.157, "beta": 131.01}, "sites": [["La", "4i", 0.1339, 0, 0.3119], ["La", "4i", 0.1726, 0, 0.7307], ["Ag", "4i", 0.4109, 0, 0.1223], ["P", "4i", 0.1517, 0, 0.0312], ["P", "4i", 0.454, 0, 0.55], ["O", "4i", 0.278, 0, 0.6286]], "relaxed_in": "r²SCAN", "starting_structure": "a calculated one, made by putting other elements into a structure from the Materials Project or the Crystallography Open Database and relaxing it with the learned potential PET-OMat"}, "values": {"host_band_gap_eV": 0.51, "stable_charges": [1, 0], "transition_levels": [{"charges": "+1/0", "above_valence_band_eV": 0.51, "below_conduction_band_eV": 0.0, "kind": "shallow donor"}]}, "ground_state": {"method": "r²SCAN", "program": "our DFT code", "energy_above_hull_meV_per_atom": 6, "magnetic_order": "none"}, "notes_on_the_results": {"notes": ["Those differ slightly, which adds to the error of any difference between the runs, and can by itself fail a check.", "Charges from +3 to −1 were calculated, in a supercell of 48 atoms whose images lie 10.0 Å apart. There, at one mean-value k-point, away from Γ, VASP relaxed 14 defect structures with PBEsol, and then, with r²SCAN, the best at each charge that the defect held. A relaxation stops, often at its first step in the second functional, once it is predicted to gain under 4 meV more in the first or 8 meV in the second, and that gain is counted. One that runs out of steps may have up to 50 meV left. The size correction (after Kumagai and Oba) uses a static permittivity of 23 to 30 by axis, from our DFT code's perturbation theory with r²SCAN. That functional gives this crystal a direct gap of only 0.41 eV, so the permittivity is a rough one, from a coarse k-mesh that avoids the points of high symmetry. Of two sites it is on the one that is lowest at a charge of +1, by 0.66 eV in PBEsol. Its other charges were started only there, and on another site its levels may differ.", "VASP then ran DD-RSH-CAM on two of the defect's structures and on the perfect cell, with the atoms held. Those are the states that were stable in r²SCAN or might become so, and the hybrid hasn't tested any other charge. The valence-band top is the perfect cell's highest level, moved by r²SCAN's step from its k-point to the true top, and the gap of 0.5 eV is DD-RSH-CAM's by our DFT code. DD-RSH-CAM's share of exact exchange falls from 100% at short range to 9% at long range, which is the inverse of the crystal's electronic permittivity, and is half way between at 0.4 Å.", "As the Fermi level rises through the gap, the defect's charge goes from +1 to 0. (+1/0) is shallow: no deeper state of its electron was found, and a hydrogen-like model with a calculated band mass of 0.41 free-electron masses binds it by under 0.01 eV. No negative state was found to be stable in the gap.", "Counting from the valence-band top, the study from r²SCAN's energies, in HSE06's gap of 0.6 eV, has (+1/0) shallow, under 0.01 eV from the conduction-band bottom by a hydrogen-like model.", "At a charge of +1, one P atom nearby moves 1.1 Å, to lie between two empty sites, and then has 2 Ag at 2.79 to 2.85 Å and 4 La at 3.06 to 3.09 Å.", "In DD-RSH-CAM some of the charge is in a band at a charge of 0, so that state is left out.", "Much of the conduction-band bottom lies on La, whose 4f levels r²SCAN misplaces, so the defect's levels are less sure than usual.", "These further numbers aren't settled. A state at a charge of 0 isn't counted, since some of the charge is in a band. If it is counted, then by DD-RSH-CAM's own states, at +1 and 0, (+1/0) lies 0.21 eV inside the conduction band. The energy of so spread an electron depends on the cell. At its one k-point, the perfect crystal's lowest empty level lies 0.55 eV above the conduction-band bottom, and the electron gains up to 0.16 eV by exchange with itself.", "A shallow level's depth isn't the hybrid's own, since the model takes its mass and permittivity from the study in r²SCAN. In our tests on nine oxides of Zn, Cd or main-group metals, DD-RSH-CAM's gap was always wider than the measured one, by 0.7 eV on average. So this gap may be too wide, and levels may lie nearer one edge or both than is given."], "on_the_method": {"known_error": "This sort of defect wasn't checked systematically, but donors' levels deeper than 0.1 eV were 0.4 eV from measured ones on average, and anion vacancies' 0.2 eV."}}, "run_times": {"this_property": ["Our DFT code, r²SCAN DFPT permittivity and Born charges with their ground state (12 atoms, 160 k-points, further k-points of its own for the field's response): 98 s on 16 vCPUs (AMD EPYC).", "Our DFT code, RPA@r²SCAN dielectric matrix at one q-point with its ground state (12 atoms, 3 k-points, 1,062 empty bands, 150 eV screening cutoff): 32 s on 16 vCPUs (Intel Xeon).", "Our DFT code, DD-RSH-CAM single point, 2 runs (12 atoms, 72 k-points): 2.4 to 5.3 min each on 16 vCPUs (Intel Xeon).", "Our DFT code, DD-RSH-CAM's screened stand-in single point with band energies (12 atoms, 72 k-points, bands at 3 k-points): 4.5 min on 16 vCPUs (Intel Xeon).", "Our DFT code, r²SCAN single point (12 atoms, 40 k-points): 7 s on 4 vCPUs (Intel Xeon).", "Our DFT code, HSE06 single point with band energies (12 atoms, 72 k-points, bands at 3 k-points): 4.6 min on 16 vCPUs (Intel Xeon).", "Our DFT code, HSE06 single point (12 atoms, 72 k-points): 2.4 min on 16 vCPUs (Intel Xeon).", "Our DFT code, r²SCAN single point with band energies (12 atoms, 81 k-points, bands at 4 k-points): 13 s on 4 vCPUs (Intel Xeon).", "Our DFT code, r²SCAN DFPT permittivity and Born charges with their ground state (12 atoms, 45 k-points): 2.1 min on 16 vCPUs (Intel Xeon).", "Our DFT code, r²SCAN DFPT Γ-point phonons with their ground state (12 atoms, 45 k-points): 9.3 min on 16 vCPUs (Intel Xeon).", "pydefect, finite-size charge corrections, 14 runs: 1 to 3 s each on 4 vCPUs (AMD EPYC), summing to 32 s.", "Its runs, timed or not, include those on the perfect crystal, and the semilocal search for the defect's structures."]}}